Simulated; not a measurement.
{"formula": "La4Bi2S9", "space_group": "Pnma", "property": "point defect", "of": {"defect": "Ho on La's site", "site": ["La", "4c", 0.0509, 0.25, 0.2444]}, "method": {"name": "r²SCAN+rVV10 supercell at one k-point, searched from several starting structures in PBEsol, corrected for its size, and set against HSE06's band edges, with the 4f electrons of Ho held in the core, as many as Ho³⁺ has", "program": "VASP 6.6.1, with our DFT code for the band edges and the permittivity, and pydefect 0.10.1 for the correction", "known_error": "This sort of defect wasn't checked systematically, but donors' levels deeper than 0.1 eV were 0.4 eV from measured ones on average, and anion vacancies' 0.6 eV; any level at which the 4f shell of Ho gains or loses an electron is missing, and so is any charge that needs one; formation energies were 0.5 eV off for Schottky and Frenkel pairs, nearly all in halides, and a like calculation of neutral oxygen vacancies was 0.8 eV off."}, "notes": ["Charges from +2 to −2 were calculated, in a supercell of 180 atoms whose images lie 12.1 Å apart. There, at one mean-value k-point, away from Γ, VASP relaxed 18 defect structures with PBEsol, and then, with r²SCAN+rVV10, the best at each charge that the defect held. A relaxation stops, often at its first step in the second functional, once it is predicted to gain under 4 meV more in the first or 8 meV in the second, and that gain is counted. One that runs out of steps may have up to 50 meV left. The size correction (after Kumagai and Oba) uses a static permittivity of 23 to 30 by axis. Of three sites it is on the one that is lowest at a charge of 0, by 0.07 and 0.11 eV in PBEsol. Its other charges were started only there, and on another site its levels may differ. Of the four sites that La has, only three were calculated."], "caution": "Some of these results are doubtful; see the notes after them.", "structure": {"cell": {"a": 28.467, "b": 4.025, "c": 12.907}, "sites": [["La", "4c", 0.0509, 0.25, 0.2444], ["La", "4c", 0.1866, 0.25, 0.1124], ["La", "4c", 0.3075, 0.25, 0.9319], ["La", "4c", 0.3206, 0.25, 0.2674], ["Bi", "4c", 0.0606, 0.25, 0.5742], ["Bi", "4c", 0.4344, 0.25, 0.4445], ["S", "4c", 0.1341, 0.25, 0.9013], ["S", "4c", 0.1453, 0.25, 0.322], ["S", "4c", 0.1574, 0.25, 0.598], ["S", "4c", 0.2558, 0.25, 0.7358], ["S", "4c", 0.2687, 0.25, 0.469], ["S", "4c", 0.3881, 0.25, 0.6286], ["S", "4c", 0.4396, 0.25, 0.2115], ["S", "4c", 0.4602, 0.25, 0.9049], ["S", "4c", 0.4987, 0.25, 0.6119]], "relaxed_in": "r²SCAN+rVV10", "starting_structure": "a calculated one from the Materials Project"}, "values": {"host_band_gap_eV": 1.71, "stable_charges": [2, 0], "transition_levels": [{"charges": "+2/0", "above_valence_band_eV": 0.29, "below_conduction_band_eV": 1.42}], "formation_energy_with_fermi_level_at_valence_band_top_eV": {"+2": -0.14, "0": 0.43}, "formation_energy_with_fermi_level_in_mid_gap_eV": 0.43, "growth_for_these_energies": {"favours_the_defect": "most", "chemical_potentials_from_elements_at_0_K_eV": {"Ho": -5.56, "La": -5.72}, "in_equilibrium_with": ["the phases into which the crystal would decompose, in its place", "solid La₂S₃ from the Materials Project", "solid LaHoS₃ from the Materials Project"]}}, "ground_state": {"method": "r²SCAN+rVV10", "program": "our DFT code", "energy_above_hull_meV_per_atom": 13, "magnetic_order": "none"}, "notes_on_the_results": {"notes": ["Aligned by the mean electrostatic potential, HSE06's valence-band top lies 0.32 eV below r²SCAN+rVV10's, and its conduction-band bottom 0.12 eV above r²SCAN+rVV10's, whose gap is 1.27 eV with the supercell's settings. These values leave out spin–orbit coupling, which narrows the ground state's gap by 0.03 eV. Unless it is said below, a deep level stays put while those edges move, so its depth changes by that edge's shift.", "The level (+2/0) takes more than one electron at once (negative U), and there the charge +1 lies 0.27 eV higher with its hole self-trapped (and its self-interaction taken out).", "At a charge of 0, it has 8 S at 2.76 to 3.15 Å, where La had 8 S at 2.87 to 3.22 Å. At a charge of +2, it has 8 S at 2.74 to 3.15 Å, where La had 8 S at 2.87 to 3.22 Å, and lies 0.3 Å off the site, and two S have formed a bond of 2.09 Å.", "These energies put the crystal 13 meV per atom above its competing phases of other formulas, which is within the functional's error, so it is taken as level with them, which narrows the chemical potentials' range or fixes them.", "The 4f electrons of Ho are held in the core, so any band edge, level or trapping that they would bring is left out. Much of the conduction-band bottom lies on La, whose 4f levels r²SCAN+rVV10 misplaces, so the defect's levels are less sure than usual. That near the valence-band top, and at so high a charge, (+2/0) may not lie in the gap at all, given the error of the correction for the cell's size.", "These further numbers aren't settled. The distortion that traps the hole costs 0.45 eV, so that its light would peak at 1.24 eV.", "With the Fermi level at the valence-band top, the formation energy is 0.42 eV at a charge of +1. By these runs that charge is never stable.", "With the Fermi level less than 0.07 eV above the valence-band top its energy is below zero, so it would form until it had pushed the Fermi level back.", "The level (+2/0) lies inside r²SCAN's own valence band, and would leave the gap if it moved with that edge to HSE06's. An electron that might trap itself beside it wasn't sought. This Ho has no valence electron left to give once the defect's charge is 0, so at +2 the further holes are on the host's atoms. Only the nearest neighbours are listed, so longer bonds may be left out.", "The remaining notes are on the crystal's structure and ground state.", "Spin–orbit coupling narrows the gap in r²SCAN+rVV10 little, if at all. In our tests on such compounds of Pb, Bi or Po, that gap was typically 20 to 30% narrower than HSE06's, which may itself be too wide."]}, "run_times": {"this_property": ["Our DFT code, r²SCAN single point, 2 runs (60 atoms): 23 s (10 k-points) and 47 s (28 k-points) on 16 vCPUs (AMD EPYC).", "Our DFT code, r²SCAN single point with band energies, 2 runs (60 atoms, 10 k-points): 35 s (bands at 9 k-points) and 99 s (bands at 40 k-points) on 16 vCPUs (AMD EPYC).", "Our DFT code, HSE06 single point (60 atoms, 6 k-points): 12 min on 32 vCPUs (AMD EPYC).", "Our DFT code, r²SCAN single point with band energies (60 atoms, 21 k-points, bands at 4 k-points): 21 s on 16 vCPUs (AMD EPYC).", "Our DFT code, r²SCAN DFPT Γ-point phonons, permittivity and Born charges with their ground state (60 atoms, 16 k-points, further k-points of its own for the field's response): 15 min on 16 vCPUs (AMD EPYC).", "pydefect, finite-size charge corrections, 21 runs: 2 to 17 s each on 4 vCPUs, summing to 1.9 min.", "Its runs, timed or not, include those on the perfect crystal, and any on an element, but not those behind its hull of competing phases."]}}